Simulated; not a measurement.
{"step": "C2H6* → C2H5* + H*", "face": "MnP-type RhSi(011)", "about": "Part of a network of reactions for the thermal atomic layer deposition of RhSi on itself. The slab was cut from the crystal at rev-vdW-DF2's lattice (a = 5.570, b = 3.107, c = 6.393 Å), and is 7.0 Å thick, with its lowest 50% of atoms held and Si outermost. In rev-vdW-DF2 it had the lowest surface energy of 38 endings of 9 low-index faces that aren't polar, each in its smallest cell, at chemical potentials midway between those of the film's equilibria with its two neighbouring solids. In rev-vdW-DF2's tests of this slab with Cl, CO and an adatom, a finer k-mesh than the energies' moved an energy of adsorption by up to 0.02 eV (1.2%), and more held layers by 0.05 eV (3.8%), where the percentages are of those energies' mean size. The film is taken to be this form of the crystal, though it may grow in another, or be amorphous.", "method": "Plane-wave PAW DFT in our DFT code. rev-vdW-DF2 made the structures and vibrations, from starts that learned potentials proposed, and r²SCAN+rVV10, optB88-vdW and RPBE are single points on those structures. optB88-vdW is close kin to rev-vdW-DF2, so their agreement shows little, and RPBE has no dispersion, so it binds large fragments too weakly. A star marks what is adsorbed. Each fragment is alone in its cell on a clean face, where a film that grows is crowded and rough. Energies are electronic, with no zero-point energy unless they say so. The slab is Rh48Si48, with its lowest 48 atoms held, in a cell of 1.58 nm² by 25 Å, with a dipole correction. Its k-mesh is 2×2 shifted for structures and 2×2 shifted for energies, which are extrapolated from a Gaussian smearing of 0.2 eV. Each energy had a search for lower electronic states. rev-vdW-DF2's also tested for a magnet, and the other methods have spin only where it found one. Wavenumbers are with the slab held still, so by the reduced mass the stretch of a bond to one of its atoms is too low, by up to about half where that atom is much the lighter. Reactants and products are each at their lowest found, and apart, from runs that aren't among those timed here. Free molecules and solids were relaxed in rev-vdW-DF2 too, in cells and meshes of their own, and each method has one cutoff for them and the slab. Atoms count as bonded within 1.22 times the sum of their covalent radii plus 0.1 Å, and hollows of different stacking aren't told apart.", "search": "The learned potential PET-MAD began 18 scans and 40 guesses with the bonds half made, and refined the lowest, which it also tried at 24 other places. Another learned potential climbed from 32 copies of the lowest tops. DFT tried 4 of the lowest paths, and a lower one may exist. Moves between sites and conformers are taken to be faster than the step. One calculator jumped between all these structures, which is the likely cause of any warning on its trajectory's energy.", "known_errors": ["Against 15 barriers of small molecules on Ru, Rh, Ir and NiAl, derived from measurements (three are those of functionals that match molecular beams, one of them RPBE), the mean absolute error was 0.41 eV (46% of the mean size) in rev-vdW-DF2, 0.50 (55%) in r²SCAN+rVV10, 0.35 (39%) in optB88-vdW and 0.16 (18%) in RPBE. On average rev-vdW-DF2 put the 7 from the gas 0.56 eV (77%) too low, the 5 splittings on the surface 0.29 eV (31%) too low and the 3 recombinations 0.28 eV (22%) too high. In rev-vdW-DF2, 29 differences between them of over 0.2 eV (0.87 on average) were 58% off, and 86% had the right sign. So rev-vdW-DF2 missed our pass mark (0.2 eV and 25%, with differences under 50% off and 85% right in sign). RPBE met it. Trends between faces are barely tested. No measured case had a halogen, a precursor or a large ligand, or was on Mo or a silicide.", "A random 162 steps were searched again on PET-MAD alone, about three times as hard and from another seed. In rev-vdW-DF2 its top was over 0.1 eV lower (about 14% of a typical barrier) in 24, and that much higher in 11. Only 10 of the lower ones were converged saddles that lead to the products, and those were at most 0.5 eV lower.", "As a test of the program alone, VASP made r²SCAN+rVV10 single points on the same structures for 1099 steps of smaller fragments without spin. Its barriers differed from our DFT code's by a mean 0.004 eV (0.6% of their mean size), and by at most 0.03."], "outcome": "The top is a saddle that was converged on DFT's forces, with a negative curvature along its mode. DFT relaxations from its two sides gave the structures before and after it. Those could stop at 0.05 eV/Å, so either may be a shelf and no true minimum.", "top_above_the_reactants_eV": {"rev-vdW-DF2": 1.12, "r²SCAN+rVV10": 1.08, "optB88-vdW": 1.23, "RPBE": 1.34, "range": "0.26 eV, 22% of their mean size (0.15 eV without RPBE)"}, "top_above_the_free_molecule_eV": {"rev-vdW-DF2": 0.86, "r²SCAN+rVV10": 0.78, "optB88-vdW": 0.91, "RPBE": 1.5, "range": "0.72 eV, 71% of their mean size (0.13 eV without RPBE)", "signs": "agree"}, "reaction_energy_eV": {"rev-vdW-DF2": -0.3, "r²SCAN+rVV10": -0.42, "optB88-vdW": -0.32, "RPBE": -0.16, "range": "0.26 eV, 87% of their mean size (0.12 eV without RPBE)", "signs": "agree"}, "rates": {"about": "By transition-state theory, at kT/h over the highest in free energy of the top and the two sides, with no tunnelling, diffusion or count of equivalent paths. Where two fragments meet, a constant is per site, and is to be multiplied by both coverages. The adsorbate's atoms vibrate harmonically on a rigid slab, with imaginary modes and those under 50 cm⁻¹ raised to that, which understates the entropy of what is loosely bound.", "°C": [200, 300, 400], "forward": {"rev-vdW-DF2_zero_point_change_to_the_top_eV": -0.14, "rev-vdW-DF2_prefactor_over_the_top_at_300_°C_per_s": "1.6e+11", "log10_rate_constant_per_s": {"rev-vdW-DF2": [0.7, 2.6, 3.9], "r²SCAN+rVV10": [1.1, 2.9, 4.1], "optB88-vdW": [-0.5, 1.6, 3.0], "RPBE": [-1.7, 0.6, 2.2], "range": [2.8, 2.3, 1.9], "range_without_RPBE": [1.6, 1.3, 1.1]}}, "backward": {"rev-vdW-DF2_zero_point_change_to_the_top_eV": -0.07, "rev-vdW-DF2_prefactor_over_the_top_at_300_°C_per_s": "8.5e+12", "log10_rate_constant_per_s": {"rev-vdW-DF2": [-1.5, 1.1, 2.9], "r²SCAN+rVV10": [-2.4, 0.3, 2.2], "optB88-vdW": [-2.9, -0.1, 1.8], "RPBE": [-2.4, 0.3, 2.2], "range": [1.4, 1.2, 1.1], "range_without_RPBE": [1.4, 1.2, 1.1]}}, "from_the_gas": {"about": "Of an ideal gas that is trapped at every collision, and then either leaves or takes this step, on 15 sites a nm².", "collisions_per_site_and_s_at_10_Pa": [15000.0, 13000.0, 12000.0], "log10_chance_per_collision": {"rev-vdW-DF2": [-10.8, -9.3, -8.2], "r²SCAN+rVV10": [-10.0, -8.7, -7.7], "optB88-vdW": [-11.4, -9.8, -8.6], "RPBE": [-17.7, -15.0, -13.0], "range": [7.7, 6.3, 5.3], "range_without_RPBE": [1.4, 1.1, 0.9]}}}, "in_rev-vdW-DF2": {"apart": {"C2H6*": "no bond to the slab", "C2H5*": "C to 1 Si", "H*": "H to 1 Si"}, "along_the_path": {"before": {"eV_against_the_top_on_the_structures_mesh": -1.1, "parting_C1–H2_Å": 1.1, "bonded": "no bond to the slab"}, "top": {"eV_against_the_top_on_the_structures_mesh": 0.0, "parting_C1–H2_Å": 1.44, "bonded": "C to 1 Si; H to 1 Rh and 1 Si"}, "after": {"eV_against_the_top_on_the_structures_mesh": -1.43, "parting_C1–H2_Å": 3.17, "bonded": "C to 1 Si; H to 2 Rh"}}, "at_the_top": {"bonds_to_the_slab_Å": {"C1–Si(s)": [2.16], "H2–Si(s)": [1.7], "H2–Rh(s)": [2.01]}, "own_bonds_Å": {"C1–H3": 1.1, "C1–H4": 1.11, "C1–C5": 1.52, "C5–H6": 1.1, "C5–H7": 1.1, "C5–H8": 1.1}, "bader_charge_e": -0.3, "bader_charges_e": {"C1": -0.4, "H2": -0.04, "H3": 0.04, "H4": 0.05, "C5": 0.03, "H6": 0.01, "H7": 0.01, "H8": 0.01}, "work_function_eV": {"clean": 4.84, "with_it": 4.51}, "d_band_centre_of_the_bonded_atoms_when_clean_eV": -2.06, "largest_move_of_a_slab_atom_Å": 0.13, "wavenumbers_cm-1": "1220i 43 87 147 211 220 363 673 750 902 969 1036 1135 1193 1348 1363 1426 1430 1542 2903 2921 2946 2982 3002", "structure_Å": "C1 0.00 0.00 2.16; H2 0.67 0.51 0.99; H3 0.36 0.94 2.62; H4 -1.07 -0.07 2.44; C5 0.80 -1.22 2.58; H6 1.83 -1.17 2.19; H7 0.35 -2.15 2.20; H8 0.85 -1.29 3.68; Si(s) -0.73 0.04 0.12; Rh(s) 1.20 1.26 -0.80"}}, "notes": ["In RPBE the reactant lies above the free molecule at this structure, so that method's rates here mean little.", "No barrier was sought between the gas and its adsorbed state."], "run_times": ["a search for a fragment's poses with the learned potential PET-MAD (104 atoms): 370 s on 16 vCPUs (Intel Xeon).", "a search for a step's saddles with the learned potential PET-MAD (104 atoms): 1,091 s on 16 vCPUs (Intel Xeon).", "rev-vdW-DF2 search for a saddle and its ends in our DFT code, with the learned potential PET-MAD choosing the steps, 2 runs (104 atoms): 617 to 1,093 s each on 16 vCPUs (AMD EPYC).", "rev-vdW-DF2 relaxation of a slab in our DFT code (96 atoms): 34 s on 16 vCPUs (AMD EPYC).", "rev-vdW-DF2 single point on a slab in our DFT code, with a search for lower electronic states, 3 runs (96 to 104 atoms): 30 to 381 s each on 16 vCPUs (AMD EPYC, Intel Xeon).", "r²SCAN+rVV10 single point on a slab in our DFT code, with a search for lower electronic states, 2 runs (96 to 104 atoms): 138 to 221 s each on 16 vCPUs (AMD EPYC, Intel Xeon).", "optB88-vdW single point on a slab in our DFT code, with a search for lower electronic states, 2 runs (96 to 104 atoms): 26 to 37 s each on 16 vCPUs (AMD EPYC).", "RPBE single point on a slab in our DFT code, with a search for lower electronic states, 2 runs (96 to 104 atoms): 19 to 28 s each on 16 vCPUs (AMD EPYC).", "searches for saddles and their ends with a learned potential, and not DFT (104 atoms): 37 s on one shared H100.", "rev-vdW-DF2 force constants of an adsorbate by finite differences in our DFT code, 2 runs (104 atoms): 448 to 1,699 s each on 16 vCPUs (AMD EPYC, Intel Xeon)."]}